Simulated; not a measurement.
{"formula": "Cs2VBr4F2", "space_group": "C2/m", "property": "magnetic ground state among collinear orders", "method": {"name": "r²SCAN+U+rVV10 (U = 1 eV on V)", "program": "dft", "known_error": "On oxides and halides with a U in our tests, it told rightly whether a magnet has a net moment or is an antiferromagnet in 158 of 184, missed measured ordered moments by 0.3 μB on average, and gave an order to 10 of 11 that really have none. Its competing phases and elements may have used any of our builds. Put on one zero, their energies agreed within 0.13 meV per atom in nine of ten, but about one magnetic run in fifty ended in another state."}, "notes": ["The moments are spins alone, and a site's is that within a sphere whose radius is about 0.4 of its atom's shortest bond.", "In our tests on five chlorides and bromides, the gap in r²SCAN with a U was up to 1.5 eV too narrow. We have tested no fluoride, whose gap may be several eV too narrow.", "A U can give moments to a compound with one d electron that really has none, as it does the metal SrVO₃, and VO₂, whose ions really pair."], "caution": "Some of these results are doubtful; see the notes after them.", "values": {"magnetic_order": "antiferromagnetic", "kind_of_order_is_decided_in_this_method": false, "net_moment_μB_per_formula_unit": 0.0, "site_moments_μB": {"V": [0.76, -0.76]}, "list_of_orders": [{"order": "the ground state's order (spins opposed in none of the V–V pairs at 5.94 Å and half at 7.09 Å)", "energy_meV_per_magnetic_atom": -0.4}, {"order": "spins opposed in all of the V–V pairs at 5.94 Å and half at 7.09 Å", "energy_meV_per_magnetic_atom": -0.3}, {"order": "spins opposed in none of the V–V pairs at 5.94 Å and all at 7.09 Å", "energy_meV_per_magnetic_atom": 0.0}, {"order": "parallel spins", "energy_meV_per_magnetic_atom": 0}]}, "structure": {"cell": {"a": 12.028, "b": 7.513, "c": 5.944, "beta": 102.71}, "sites": [["Cs", "4i", 0.3302, 0, 0.6609], ["V", "2a", 0, 0, 0], ["Br", "8j", 0.0945, 0.2384, 0.8101], ["F", "4i", 0.119, 0, 0.239]], "relaxed_in": "r²SCAN+U+rVV10 (U = 1 eV on V)", "starting_structure": "a calculated one from the Alexandria database"}, "ground_state": {"method": "r²SCAN+U+rVV10", "program": "dft", "energy_above_hull_meV_per_atom": 32}, "notes_on_the_results": {"notes": ["By their coarse meshes of k-points, the list's energies can be several meV off.", "The lowest orders that were compared lie within 1 meV per magnetic atom of each other, so in this method the crystal would order only below about 10 K, if at all, unless other pairs of spins couple more strongly.", "The magnetic order is undecided, since the lowest states are too close to rank with confidence. One of them has a net moment of 1.0 μB per formula unit, and the values are for another. Spins are parallel out to 5.94 Å, and opposed in half of the V–V pairs at 7.09 Å and in all at 7.51 Å. The spins form alternating (110) layers, 6.3 Å apart.", "This is the lowest state found from seven collinear starts. The list's distances and energies, per V, are from rougher runs with fewer k-points, on the structure relaxed from parallel spins. With the full k-points, and relaxed only where that promised a gain, this state lies 0.4 meV per V below parallel spins. Relaxing this order promised next to no gain, so its structure is the one to which the parallel start relaxed. In the rougher runs, an opposed order at +0.1 meV per V has a gap in r²SCAN+U+rVV10 that is 0.07 eV wider than parallel spins'. The list leaves out further states, from +0.1 up.", "The electrons with a U may settle in several states, and this is the lowest that a search found in this cell."]}}